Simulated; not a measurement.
{"formula": "ZnSiN2", "space_group": "Pna2_1", "property": "point defect", "of": {"defect": "Al on Zn's site"}, "method": {"name": "HSE06 supercell at one k-point, with the atoms relaxed from where r²SCAN left them after a search in PBEsol, and corrected for its size, with r²SCAN's changes of energy in a larger supercell of 160 atoms", "program": "VASP 6.6.1, with our DFT code for the band gap and the permittivities, and pydefect 0.10.1 for the correction", "known_error": "Twenty donors' levels were 0.13 eV from measured ones on average, but the eight deeper than 0.1 eV were 0.3 off and the worst 1.2; those tests had no larger supercell and no relaxation in the hybrid."}, "notes": ["Charges from +1 to −1 were calculated, in a supercell of 64 atoms whose images lie 9.6 Å apart. There, at one mean-value k-point, away from Γ, VASP relaxed 15 defect structures with PBEsol, and then, with r²SCAN, the best at each charge that the defect held. A relaxation stops, often at its first step in the second functional, once it is predicted to gain under 4 meV more in the first or 8 meV in the second, and that gain is counted. One that runs out of steps may have up to 50 meV left. The size correction (after Kumagai and Oba) uses a static permittivity of 9.0 to 9.8 by axis.", "Only the nearest neighbours are listed, so longer bonds may be left out.", "The remaining notes are on the crystal's structure and ground state.", "The gap in r²SCAN is typically 20 to 30% too narrow, by our tests."], "caution": "Some of these results are doubtful; see the notes after them.", "values": {"host_band_gap_eV": 4.83, "stable_charges": [1, 0], "transition_levels": [{"charges": "+1/0", "above_valence_band_eV": 4.78, "below_conduction_band_eV": 0.05, "kind": "shallow donor"}]}, "structure": {"cell": {"a": 5.235, "b": 6.254, "c": 5.022}, "sites": [["Zn", "4a", 0.0836, 0.1245, 0], ["Si", "4a", 0.0727, 0.6251, 0.001], ["N", "4a", 0.0555, 0.5988, 0.3469], ["N", "4a", 0.1077, 0.1519, 0.4055]], "relaxed_in": "r²SCAN", "starting_structure": "a calculated one from the Materials Project"}, "ground_state": {"method": "r²SCAN", "program": "our DFT code", "energy_above_hull_meV_per_atom": 0, "magnetic_order": "none"}, "notes_on_the_results": {"notes": ["VASP then relaxed the perfect cell and three of the defect's structures in HSE06, on the same lattice. The perfect cell's atoms moved by up to 0.01 Å, which gained 0.01 eV, and the defect's structures were given the same moves beforehand. The valence-band top is the perfect cell's highest level, moved by r²SCAN's step from its k-point to the true top. The gap of 4.83 eV is HSE06's by our DFT code on r²SCAN's structure, less the 0.02 eV by which relaxing narrowed it at the cell's k-point.", "With r²SCAN, VASP also relaxed the states that are stable or nearly so in a larger supercell, of 160 atoms whose images lie 12.5 Å apart, and corrected them likewise. That changed their energies by −0.01 eV at +1. HSE06 wasn't run in that cell, and its energies at those charges are given the same changes.", "As the Fermi level rises through the gap, the defect's charge goes from +1 to 0. (+1/0) is shallow: no deeper state of its electron was found, and a hydrogen-like model with a calculated band mass of 0.35 free-electron masses binds it by roughly 0.054 eV. No negative state was found to be stable in the gap (though the crossing (+1/−1) lies only 0.42 eV inside the conduction band).", "Counting from the valence-band top, the study from r²SCAN's energies, in HSE06's gap of 4.85 eV on r²SCAN's structure, has (+1/0) shallow, about 0.054 eV from the conduction-band bottom by a hydrogen-like model.", "At a charge of +1, it has 4 N at 1.91 to 1.95 Å, where Zn had 4 N at 2.03 to 2.06 Å.", "In HSE06 some of the charge is in a band at a charge of 0, so that state is left out.", "The defect's own relaxation in HSE06 gained 0.01 eV at +1 and 0.00 eV at −1.", "These further numbers aren't settled. A state at a charge of 0 isn't counted, since some of the charge is in a band. If it is counted, then by HSE06's own states, at +1, 0 and −1, (+1/0) lies 0.53 eV inside the conduction band. The energy of so spread an electron depends on the cell. At its one k-point, the perfect crystal's lowest empty level lies 0.97 eV above the conduction-band bottom, and the electron gains up to 0.20 eV by exchange with itself.", "A shallow level's depth isn't the hybrid's own, since the model takes its mass and permittivity from the study in r²SCAN. HSE06 often makes so wide a gap too narrow, by a few tenths of an eV or, in the widest, by over 2 eV, so levels may lie further from one edge or both than is given, and one just inside the true gap may be missed."]}, "run_times": {"this_property": ["Our DFT code, r²SCAN single point (16 atoms, 72 k-points): 8 s on 4 vCPUs (Intel Xeon 6975P-C).", "Our DFT code, HSE06 single point with band energies (16 atoms, 36 k-points, bands at 8 k-points): 66 s on 16 vCPUs (AMD EPYC).", "Our DFT code, r²SCAN single point with band energies (16 atoms, 108 k-points, bands at 4 k-points): 10 s on 4 vCPUs (AMD EPYC).", "Our DFT code, r²SCAN DFPT Γ-point phonons, permittivity and Born charges with their ground state (16 atoms, 72 k-points, further k-points of its own for the field's response): 4 s on one H100 GPU.", "pydefect, finite-size charge corrections, 20 runs: 2 to 4 s each on 4 vCPUs, summing to 48 s.", "Its runs, timed or not, include those on the perfect crystal, and the semilocal search for the defect's structures."]}}